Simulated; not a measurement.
{"material": "amorphous Si₅₉Ge₄₁ oxide", "family": "silicate glasses and oxynitrides", "design": {"base": "Si", "second": "Ge", "second_percent": 41, "third": null, "third_percent": 0, "fourth": null, "fourth_percent": 0, "nitrogen": 0}, "nominal_atomic_percent": {"Ge": 13.67, "O": 66.67, "Si": 19.67}, "method": "One cell of this glass, which learned potentials quenched from the melt and DFT then relaxed. One cell's values scatter about the glass's. Springs kept the hot anions from pairing. So fast a quench leaves more disorder than a real glass has, and the composition may really crystallise or unmix. VASP then calculated the cells in r²SCAN+rVV10 at one k-point, without spin. A cell counts as relaxed if no force is over 0.15 eV/Å. A learned potential proposes how the ions follow a strain or a field, and directions in which it slides are pinned. That can leave one cell's modulus a fifth too high. The moduli are Voigt's averages, an upper bound. Neighbours are counted within 1.32 times the cation's usual distance to its three nearest anions, and their means are over the cations. The mean bond length averages each kind of bond's median. The formation energy is from the elements' crystals and molecules, whose runs had their own cutoff and k-meshes, with no correction. The electrons' responses are plain r²SCAN's. The spectrum is of independent electrons on a finer mesh, with the empty bands raised by HSE06's shift. Tauc's line is fitted where α is 30,000 to 200,000 per cm, and no gap is given where it ends well below the cells' lowest transitions. The index is at 633 nm, from ε∞ in a finite field, with that spectrum's dispersion.", "check_against_measurements": {"summary": "Against measurements on dense films and bulk glasses of oxides and oxynitrides, this method's mean error, and its root-mean-square error in a change, were: density 1% low and 5% (45 cases); Young's modulus 18% low and 21% (29 cases); index 1% high and 3% (34 cases); dielectric constant κ 3% low and 37% (76 cases); Tauc gap 13% low and 23% (31 cases, and 1 with no value). Over amorphous materials of all sorts, they were 1% high and 2% for 50 bond lengths, and 1% high and 13% for 53 coordination numbers. No formation energy or thermal conductivity was compared.", "properties": {"density": {"bar": "met", "least_change_taken_as_resolved": "12%"}, "Young's modulus": {"bar": "missed, with an error in a change of 21% (23% among films), against a bar of 11% and 64% for predicting no change", "least_change_taken_as_resolved": "26%"}, "refractive index": {"bar": "missed, with an error in a change of 4.1% among films, against a bar of 3.5% and 19% for predicting no change", "least_change_taken_as_resolved": "7%"}, "dielectric constant κ": {"bar": "missed, with an error in a change of 37% (45% among films), against a bar of 15% and 90% for predicting no change", "least_change_taken_as_resolved": "57%"}, "Tauc gap": {"bar": "missed, with an error in a change of 23%, against a bar of 9% and 39% for predicting no change", "least_change_taken_as_resolved": "26%"}, "mean bond length": {"bar": "missed, with an error in a change of 2.7% among films, against a bar of 2% and 22% for predicting no change", "least_change_taken_as_resolved": "4%"}, "mean coordination number": {"bar": "missed, with an error in a change of 13% (15% among films), against a bar of 10% and 69% for predicting no change", "least_change_taken_as_resolved": "17%"}}}, "atoms_in_the_cell": {"Ge": 14, "O": 68, "Si": 20}, "density_g_per_cm3": 3.1, "youngs_modulus_gpa": 72.75, "mean_coordination": 4.0, "mean_bond_length_angstrom": 1.672, "formation_energy_ev_per_atom": -2.455, "static_dielectric_constant": 4.97, "refractive_index": 1.576, "tauc_gap_ev": 5.482, "bulk_modulus_gpa": 48.546, "shear_modulus_gpa": 29.095, "electronic_dielectric_constant": 2.45, "hse06_gap_between_levels_at_gamma_ev": 5.664, "failures": [], "structure_from_the_learned_potential": {"cubic_cell_side_angstrom": 11.291, "positions_angstrom": {"Ge": [[4.579, 0.308, 2.132], [6.734, 10.142, 5.581], [5.273, 5.145, 6.618], [0.735, 8.822, 5.726], [2.828, 6.926, 5.744], [0.367, 0.917, 10.168], [10.88, 9.345, 9.583], [2.569, 11.069, 6.886], [5.634, 0.819, 9.42], [4.286, 6.928, 2.039], [8.228, 4.006, 2.011], [0.644, 3.173, 5.644], [1.107, 7.44, 1.685], [0.174, 10.269, 2.998]], "O": [[6.336, 4.994, 5.244], [1.127, 9.999, 7.05], [4.405, 6.636, 6.353], [0.767, 6.472, 3.076], [10.225, 6.046, 7.802], [5.8, 7.418, 1.325], [5.013, 9.779, 5.275], [11.214, 1.661, 8.676], [4.195, 5.188, 1.951], [0.936, 9.129, 1.94], [2.52, 5.505, 4.779], [9.006, 5.314, 5.606], [6.075, 1.131, 1.868], [10.355, 0.834, 0.012], [9.979, 10.674, 2.221], [1.622, 3.837, 6.916], [7.779, 7.73, 8.892], [3.618, 0.236, 0.682], [11.149, 6.895, 0.585], [8.4, 7.022, 0.77], [1.957, 7.428, 7.236], [4.823, 9.939, 2.566], [2.617, 6.252, 9.416], [2.213, 8.32, 4.875], [0.535, 7.902, 9.394], [8.231, 2.454, 1.236], [6.341, 6.252, 10.43], [0.808, 10.596, 9.693], [5.242, 8.01, 8.622], [4.303, 3.694, 6.893], [9.726, 9.424, 8.266], [3.973, 10.316, 7.584], [6.108, 1.334, 7.821], [1.256, 0.345, 2.954], [8.028, 11.135, 0.66], [6.999, 9.181, 4.079], [7.282, 9.732, 7.188], [6.906, 4.961, 1.378], [2.692, 1.48, 7.407], [5.403, 10.382, 9.695], [11.07, 9.805, 4.62], [7.173, 0.543, 5.534], [8.732, 1.226, 7.701], [2.616, 11.084, 5.157], [1.952, 4.092, 2.611], [2.88, 3.669, 9.099], [2.999, 8.835, 9.412], [2.183, 4.77, 0.148], [6.287, 5.63, 7.961], [10.532, 2.395, 6.27], [0.144, 4.398, 4.525], [1.749, 2.219, 4.732], [9.501, 5.538, 10.305], [11.072, 7.301, 5.701], [4.096, 1.547, 9.781], [3.734, 1.249, 3.325], [7.611, 3.025, 6.236], [9.543, 3.635, 8.473], [9.703, 4.869, 1.591], [0.477, 4.661, 9.457], [9.943, 9.497, 11.058], [3.682, 2.825, 0.877], [4.598, 7.614, 3.643], [8.675, 7.743, 6.455], [6.719, 1.562, 10.554], [2.805, 7.411, 1.225], [1.686, 1.758, 10.884], [8.105, 3.729, 3.718]], "Si": [[1.345, 5.117, 3.711], [2.322, 0.907, 4.034], [7.801, 4.279, 5.205], [9.993, 2.235, 7.805], [2.021, 4.819, 9.842], [3.267, 1.603, 11.169], [2.927, 3.099, 7.573], [7.249, 1.26, 0.766], [2.047, 7.645, 8.859], [3.025, 4.207, 1.4], [9.735, 6.105, 0.516], [9.604, 10.822, 0.657], [6.888, 6.418, 0.65], [5.342, 9.067, 3.824], [6.378, 6.905, 8.964], [7.386, 1.528, 6.826], [9.765, 6.556, 6.338], [10.261, 4.982, 9.006], [8.387, 8.675, 7.737], [4.421, 9.385, 8.846]]}}, "structure_relaxed_by_dft": {"cubic_cell_side_angstrom": 11.261, "positions_angstrom": {"Ge": [[4.566, 0.302, 2.132], [6.702, 10.111, 5.578], [5.267, 5.132, 6.59], [0.735, 8.805, 5.712], [2.841, 6.926, 5.703], [0.363, 0.918, 10.144], [10.865, 9.319, 9.553], [2.561, 11.042, 6.875], [5.619, 0.815, 9.393], [4.274, 6.908, 2.037], [8.228, 3.986, 2.003], [0.637, 3.174, 5.635], [1.113, 7.441, 1.669], [0.167, 10.266, 2.987]], "O": [[6.322, 4.984, 5.208], [1.12, 9.973, 7.049], [4.417, 6.634, 6.325], [0.774, 6.464, 3.055], [10.201, 6.033, 7.78], [5.794, 7.406, 1.342], [4.977, 9.738, 5.287], [11.187, 1.649, 8.643], [4.183, 5.169, 1.958], [0.939, 9.132, 1.924], [2.524, 5.49, 4.757], [8.98, 5.299, 5.591], [6.056, 1.134, 1.857], [10.307, 0.828, 11.26], [9.933, 10.652, 2.213], [1.605, 3.844, 6.915], [7.774, 7.702, 8.874], [3.592, 0.215, 0.689], [11.13, 6.887, 0.567], [8.387, 7.015, 0.787], [1.973, 7.427, 7.203], [4.795, 9.901, 2.574], [2.622, 6.229, 9.378], [2.212, 8.317, 4.838], [0.539, 7.872, 9.359], [8.229, 2.438, 1.224], [6.328, 6.231, 10.415], [0.828, 10.568, 9.678], [5.235, 7.977, 8.597], [4.29, 3.686, 6.863], [9.712, 9.409, 8.234], [3.97, 10.304, 7.585], [6.069, 1.331, 7.787], [1.247, 0.374, 2.942], [7.984, 11.093, 0.631], [6.97, 9.141, 4.081], [7.252, 9.717, 7.19], [6.898, 4.948, 1.393], [2.675, 1.48, 7.392], [5.416, 10.345, 9.682], [11.037, 9.795, 4.611], [7.148, 0.539, 5.509], [8.693, 1.212, 7.687], [2.594, 11.052, 5.145], [1.937, 4.065, 2.606], [2.881, 3.653, 9.085], [3.001, 8.811, 9.404], [2.178, 4.76, 0.155], [6.282, 5.6, 7.94], [10.491, 2.385, 6.246], [0.132, 4.404, 4.518], [1.764, 2.234, 4.737], [9.464, 5.53, 10.279], [11.05, 7.281, 5.681], [4.067, 1.511, 9.752], [3.738, 1.252, 3.329], [7.585, 3.02, 6.223], [9.509, 3.621, 8.453], [9.701, 4.855, 1.587], [0.473, 4.643, 9.443], [9.918, 9.459, 11.025], [3.682, 2.808, 0.876], [4.57, 7.574, 3.654], [8.65, 7.732, 6.431], [6.697, 1.584, 10.515], [2.812, 7.409, 1.202], [1.671, 1.768, 10.868], [8.107, 3.7, 3.707]], "Si": [[1.34, 5.106, 3.697], [2.318, 0.919, 4.028], [7.785, 4.264, 5.184], [9.956, 2.22, 7.782], [2.02, 4.803, 9.82], [3.252, 1.586, 11.146], [2.917, 3.096, 7.555], [7.229, 1.258, 0.752], [2.054, 7.625, 8.828], [3.016, 4.183, 1.403], [9.718, 6.098, 0.516], [9.56, 10.784, 0.647], [6.879, 6.405, 0.661], [5.312, 9.029, 3.833], [6.373, 6.876, 8.945], [7.354, 1.522, 6.802], [9.741, 6.541, 6.315], [10.231, 4.969, 8.984], [8.368, 8.659, 7.72], [4.424, 9.356, 8.834]]}}, "run_times": ["melt and quench on the learned potential PET-MAD-S 1.6 (with VASP's single points, to correct its pressure), 6 runs (99 to 102 atoms): 6,963 to 11,593 s each on 4 vCPUs (AMD EPYC).", "r²SCAN+rVV10 relaxation in VASP, 6 runs (99 to 102 atoms): 659 to 1,186 s each on 16 vCPUs (AMD EPYC, Intel Xeon).", "r²SCAN response to a field in VASP, 4 runs (102 atoms): 1,620 to 4,015 s each on 16 vCPUs (AMD EPYC, Intel Xeon).", "r²SCAN response to a field in VASP (again, by damped steps, as the Born charges had missed their sum rule), 3 runs (102 atoms): 2,499 to 10,231 s each on 16 vCPUs (AMD EPYC).", "r²SCAN+rVV10 force constants in VASP, 4 runs (102 atoms): 1,161 to 5,220 s each on 16 vCPUs (AMD EPYC).", "r²SCAN+rVV10 elastic constants in VASP, 6 runs (99 to 102 atoms): 2,030 to 4,951 s each on 16 vCPUs (AMD EPYC).", "HSE06 levels in VASP, 4 runs (102 atoms): 236 to 367 s each on 16 vCPUs (AMD EPYC, Intel Xeon).", "r²SCAN optical spectrum in VASP, 4 runs (102 atoms): 607 to 1,151 s each on 16 vCPUs (AMD EPYC, Intel Xeon)."]}